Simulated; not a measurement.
{"formula": "LaMg4Pd", "space_group": "Pmma", "property": "orbital make-up of the electronic states", "method": {"name": "r²SCAN, with Löwdin's projections of the states", "program": "our DFT code", "known_error": "In our tests on 61 crystals, our DFT code and VASP agreed within 0.05 eV on a centre and 1 point on a share nine times in ten, but another choice of orbitals often changes a share by 10 to 60% of itself, and typically moves a centre by 0.1 eV, or by 0.3 for an early metal's d and 0.7 for a metal's p."}, "notes": ["Our DFT code projects the states on free atoms' orbitals, made orthogonal by Löwdin's method, and our own script averages over energy, so counts and shares are approximate.", "A shell's centre is the mean energy of the middle 80% of its filled states, over all its element's atoms, and its marks are the means around their 10% and 90% points. Its count includes its share of the bonds, so a formally empty shell has one too.", "Energies are from the Fermi level, and states are counted down to −12 eV, or −17 for La 5d. A shell may have gaps between its marks, so its centre is a mean and needn't be a level. Weight in a distant band can pull a mark far out, and the centre too.", "Densities of states are of both spins, and are converged to about 5%, except beside narrow peaks and in dips. Those at the Fermi level are averaged over about 0.1 eV, so beside a steep edge they take in its tail.", "The d shell of La is wide enough to take in part of the neighbours' states, so its weight in the filled states and at the Fermi level can be too high.", "The f shell of La is empty in the free atom, so its count is mixed in from other states, and its weight in the filled states and at the Fermi level depends much on the projection."], "caution": "Some of these results are doubtful; see the notes after them.", "structure": {"cell": {"a": 8.763, "b": 4.301, "c": 7.567}, "sites": [["La", "2e", 0.25, 0, 0.4032], ["Mg", "2a", 0, 0, 0], ["Mg", "2f", 0.25, 0.5, 0.0416], ["Mg", "4j", 0.0613, 0.5, 0.7033], ["Pd", "2e", 0.25, 0, 0.797]], "relaxed_in": "r²SCAN", "starting_structure": "a calculated one from the Alexandria database"}, "values": {"filled_shells": {"La 5d": {"electrons_per_atom": 2.8, "centre_eV": -1.31, "lower_mark_eV": -3.6, "upper_mark_eV": -0.2}, "La 4f": {"electrons_per_atom": 0.1, "centre_eV": -1.13, "lower_mark_eV": -3.5, "upper_mark_eV": -0.1}, "Pd 4d": {"electrons_per_atom": 9.6, "centre_eV": -3.41, "lower_mark_eV": -3.9, "upper_mark_eV": -2.6}}, "states_at_the_fermi_level_per_eV_per_atom": 0.71, "mean_states_per_eV_per_atom_in_ranges_from_the_fermi_level": {"−1.5 to 0 eV": 0.52, "−0.3 to 0 eV": 0.67, "0 to 0.3 eV": 0.65, "0 to 1.5 eV": 0.57}, "shares_at_the_fermi_level_percent": {"La 5d": 45, "La 4f": 3, "Pd 4d": 3, "the rest": 49}, "states_at_the_fermi_level_per_eV_per_atom_of_its_element": {"La 5d": 1.89, "La 4f": 0.14, "Pd 4d": 0.13}}, "ground_state": {"method": "r²SCAN", "program": "our DFT code", "energy_above_hull_meV_per_atom": 14, "magnetic_order": "none"}, "notes_on_the_results": {"notes": ["Within 1.5 eV of the Fermi level the density of states, per eV and atom and averaged over about 0.1 eV, is highest (0.77) at +1.15 eV. Within 1.5 eV of the Fermi level it is lowest (0.37) at +0.75 eV.", "The rest of the states lies in shells that aren't named, such as most elements' outer s, or in no orbital, as between the atoms. At the Fermi level it is so large that the named shells are a poor description. Most metals' empty p shells aren't projected on, so their neighbours' counts and shares take in part of that weight."]}, "run_times": {"this_property": ["Our DFT code, r²SCAN single point with density of states (12 atoms, 160 k-points, 1,080-point k-mesh for the density of states): 30 s on 16 vCPUs (AMD EPYC)."]}}